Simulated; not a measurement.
{"formula": "Ti5VC3", "space_group": "Cmmm", "property": "electric field gradients and quadrupole couplings", "method": {"name": "r²SCAN", "program": "dft", "known_error": "In our tests on 74 crystals, none a known magnet or with a U, 83 quadrupole couplings lay typically 10% from the measured ones, but small ones can be far off, and in four salts with nearly degenerate d orbitals Fe's Mössbauer splittings were mostly 1.6 to 3 times too large."}, "notes": ["The gradients are for atoms at rest. Vzz is the tensor's principal value of largest size. A coupling is the size of eQVzz/h, for the isotope's tabulated quadrupole moment Q (Stone, IAEA, INDC(NDS)-0833, 2021). A site's number counts its element's sites in the structure's order.", "The gradients are those of the magnetic state, whose order, uneven filling of the orbitals or slight distortion can give a site a gradient or an asymmetry that the structure's symmetry forbids. Where it makes a site's atoms differ, the largest is given. An NQR line leaves out the hyperfine field of that order, which would split it."], "caution": "Some of these results are doubtful; see the notes after them.", "values": {"sites": {"Ti1": {"Vzz_1e21_V_per_m2": 6.7, "asymmetry": 0.85, "isotope": "49Ti", "quadrupole_coupling_size_MHz": 40.0, "highest_NQR_line_MHz": 7.92}, "Ti2": {"Vzz_1e21_V_per_m2": 9.21, "asymmetry": 0.68, "isotope": "49Ti", "quadrupole_coupling_size_MHz": 55.0, "highest_NQR_line_MHz": 11.2}, "Ti3": {"Vzz_1e21_V_per_m2": 8.1, "asymmetry": 0.83, "isotope": "49Ti", "quadrupole_coupling_size_MHz": 48.4, "highest_NQR_line_MHz": 9.6}, "Ti4": {"Vzz_1e21_V_per_m2": 7.54, "asymmetry": 0.81, "isotope": "49Ti", "quadrupole_coupling_size_MHz": 45.1, "highest_NQR_line_MHz": 8.99}, "V": {"Vzz_1e21_V_per_m2": -7.47, "asymmetry": 0.89, "Vzz_axis": "along b (towards a neighbouring C)", "isotope": "51V", "quadrupole_coupling_size_MHz": 9.4, "highest_NQR_line_MHz": 1.84}, "C1": {"Vzz_1e21_V_per_m2": -0.58, "asymmetry": 0.84}, "C2": {"Vzz_1e21_V_per_m2": 0.59, "asymmetry": 0.02}, "C3": {"Vzz_1e21_V_per_m2": 0.41, "asymmetry": 0.79}, "C4": {"Vzz_1e21_V_per_m2": 0.43, "asymmetry": 0.26}}}, "structure": {"cell": {"a": 7.111, "b": 20.841, "c": 3.098}, "sites": [["Ti", "4g", 0.2973, 0, 0], ["Ti", "4j", 0, 0.0676, 0.5], ["Ti", "4j", 0, 0.2683, 0.5], ["Ti", "8p", 0.2023, 0.1649, 0], ["V", "4j", 0, 0.402, 0.5], ["C", "2a", 0, 0, 0], ["C", "2c", 0.5, 0, 0.5], ["C", "4i", 0, 0.3379, 0], ["C", "4j", 0, 0.168, 0.5]], "relaxed_in": "r²SCAN", "starting_structure": "a calculated one from the Alexandria database"}, "ground_state": {"method": "r²SCAN", "program": "dft", "energy_above_hull_meV_per_atom": 56, "magnetic_order": "antiferromagnetic", "kind_of_order_is_decided_in_this_method": false}, "notes_on_the_results": {"notes": ["By Löwdin's projections, V's d orbitals hold 3.83 electrons, and dxy + dx²−y² − (dxz + dyz)/2 − dz² is −0.09, with z along the axis of Vzz. These counts move charge from anions to cations, so they compare only between sites with like neighbours, and to about 0.03 electron. A positive imbalance makes Vzz more positive, but uneven p orbitals, which aren't counted, often outweigh it.", "At Ti1, Ti2, Ti3, Ti4, C1, C2, C3 and C4, a coarser mesh of k-points may change the gradient by up to a quarter, or by 0.04 × 10²¹ V/m² where it is small.", "Where the asymmetry is near 1, Vzz's sign and axis say little.", "The remaining notes are on the crystal's structure and ground state.", "The magnetic order is undecided, since the lowest states are too close to rank with confidence. Only some starts reach its moments, and DFT often gives such a metal moments that the real one lacks, so this one's may not be real."]}, "run_times": {"this_property": ["r²SCAN single point with electric field gradients, 2 runs (36 atoms, spin-polarised): 72 s (120 k-points) and 1.8 min (240 k-points) on 16 vCPUs (AMD EPYC).", "r²SCAN single point (36 atoms, 240 k-points, spin-polarised): 2.7 min on 16 vCPUs (AMD EPYC).", "Together these used 92 vCPU-minutes."]}}